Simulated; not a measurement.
{"formula": "GeSi3", "space_group": "P-4m2", "property": "point defect", "of": {"defect": "Sb on Ge's site"}, "method": {"name": "r²SCAN supercell at one k-point, searched from several starting structures in PBEsol, corrected for its size, and set against HSE06's band edges, with the energies of the states that are stable or nearly so from a larger supercell of 96 atoms", "program": "VASP 6.6.1, with our DFT code for the band edges and the permittivity, and pydefect 0.10.1 for the correction", "known_error": "Twenty donors' levels were 0.15 eV from measured ones on average, but the seven deeper than 0.1 eV were 0.4 off and the worst 1.4; formation energies were 0.5 eV off for Schottky and Frenkel pairs, nearly all in halides, and a like calculation of neutral oxygen vacancies was 0.8 eV off; those tests had no larger supercell."}, "notes": ["Charges from +1 to −1 were calculated, in a supercell of 48 atoms whose images lie 10.3 Å apart. There, at one mean-value k-point, away from Γ, VASP relaxed seven defect structures with PBEsol, and then, with r²SCAN, the best at each charge that the defect held. A relaxation stops, often at its first step in the second functional, once it is predicted to gain under 4 meV more in the first or 8 meV in the second, and that gain is counted. One that runs out of steps may have up to 50 meV left. The size correction (after Kumagai and Oba) uses a static permittivity of 12.3.", "A DX centre isn't ruled out, since the search has missed that deep state of charge −1 in other such donors. Only the nearest neighbours are listed, so longer bonds may be left out."], "values": {"host_band_gap_eV": 0.93, "stable_charges": [1, 0], "further_charges_may_be_stable": true, "transition_levels": [{"charges": "+1/0", "above_valence_band_eV": 0.9, "below_conduction_band_eV": 0.03, "kind": "shallow donor"}], "formation_energy_with_fermi_level_at_valence_band_top_eV": {"+1": 0.21, "0": 1.11}, "formation_energy_with_fermi_level_in_mid_gap_eV": 0.68, "growth_for_these_energies": {"favours_the_defect": "most", "chemical_potentials_from_elements_at_0_K_eV": {"Sb": 0.0, "Ge": 0.0}, "in_equilibrium_with": ["the phases into which the crystal would decompose, in its place", "elemental Sb", "elemental Si"]}}, "structure": {"cell": {"a": 3.885, "c": 5.493}, "sites": [["Ge", "1a", 0, 0, 0], ["Si", "1c", 0.5, 0.5, 0.5], ["Si", "2g", 0, 0.5, 0.2549]], "relaxed_in": "r²SCAN", "starting_structure": "an ordered model of a disordered alloy, made by putting other elements into a structure from the Materials Project or the Crystallography Open Database and relaxing it with the learned potential PET-OMat"}, "ground_state": {"method": "r²SCAN", "program": "our DFT code", "energy_above_hull_meV_per_atom": 8, "magnetic_order": "none"}, "notes_on_the_results": {"notes": ["Aligned by the mean electrostatic potential, HSE06's valence-band top lies 0.23 eV below r²SCAN's, and its conduction-band bottom 0.12 eV above r²SCAN's, whose gap is 0.57 eV with the supercell's settings. Unless it is said below, a deep level stays put while those edges move, so its depth changes by that edge's shift.", "With r²SCAN, VASP also relaxed the states that are stable or nearly so in a larger supercell, of 96 atoms whose images lie 13.5 Å apart, and corrected them likewise. That changed their energies by −0.01 eV at +1. The results include those changes, while the structures and any other state's energy are the first cell's. Counting from the valence-band top, the first cell alone gave (+1/0) shallow, about 0.03 eV from the conduction-band bottom by a hydrogen-like model.", "The level (+1/0) is shallow: no deeper state of its electron was found by a search that began in PBEsol, and a hydrogen-like model with a calculated band mass of 0.33 free-electron masses binds it by roughly 0.03 eV.", "At a charge of +1, it has 4 Si at 2.56 Å, where Ge had 4 Si at 2.39 Å.", "These energies put the crystal 8 meV per atom above its competing phases of other formulas, which is within the functional's error, so it is taken as level with them, which narrows the chemical potentials' range or fixes them.", "The remaining notes are on the crystal's structure and ground state.", "At its size, the gap in r²SCAN is typically 20 to 40% too narrow, by our tests, and can be under half the real one."]}, "run_times": {"this_property": ["Our DFT code, r²SCAN single point (4 atoms, 108 k-points): 3 s on 4 vCPUs (AMD EPYC).", "Our DFT code, HSE06 single point with band energies (4 atoms, 245 k-points, bands at 4 k-points): 32 s on 16 vCPUs (AMD EPYC).", "Our DFT code, r²SCAN single point with band energies (4 atoms, 216 k-points, bands at 4 k-points): 5 s on 4 vCPUs (AMD EPYC).", "Our DFT code, r²SCAN DFPT Γ-point phonons, permittivity and Born charges with their ground state (4 atoms, 256 k-points, 1,372-point k-mesh for the density and further k-points of its own for the field's response): 28 s on 4 vCPUs (AMD EPYC).", "pydefect, finite-size charge corrections, 7 runs: 2 to 3 s each on 4 vCPUs (AMD EPYC), summing to 15 s.", "Its runs, timed or not, include those on the perfect crystal, and any on an element, but not those behind its hull of competing phases."]}}